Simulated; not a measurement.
{"formula": "Mn2AsPO7", "space_group": "Cm", "property": "refractive index and optical absorption", "method": {"name": "r²SCAN+U by independent particles, moved to HSE06's gap, without excitons, local fields, phonons or spin–orbit coupling", "program": "dft", "known_error": "We have no test on magnets, and in our tests on 54 other crystals with direct gaps over 1.2 eV, it missed the refractive index measured below the gap by 3% on average."}, "notes": ["In a magnet one shift for all transitions is crude, and those within an ion's own shell, which colour many such crystals, are missing.", "The onsets share the error of HSE06's gap. We have no test on such salts of divalent manganese, and in our tests on ten ionic halides without moments, to which it gave 4 to 6 eV, HSE06 was 1.1 to 2.6 eV narrower than the measured band gap.", "The remaining notes are on the crystal's structure and ground state.", "In our tests on oxides of divalent Mn or Ni, the gap in r²SCAN with a U was mostly too narrow, by up to 1.8 eV.", "r²SCAN+U can choose the wrong magnetic order, or give one to a crystal that really has none."], "values": {"refractive_index_at_long_wavelengths": 1.75, "electronic_permittivity": 3.05, "refractive_index_at_589_nm": 1.77, "refractive_index_at_589_nm_by_polarisation": {"at 33° from c": 1.75, "along b": 1.78, "at 45° from a": 1.78}, "birefringence_at_long_wavelengths": 0.027, "birefringence_at_589_nm": 0.029, "abbe_number": 49, "onset_of_direct_absorption_at_1_per_μm_eV": 4.93, "onset_above_band_gap_eV": 0.67, "onset_of_direct_absorption_at_10_per_μm_eV": 5.57, "direct_absorption_at_589_nm_per_μm": 0, "efficiency_of_an_ideal_solar_cell_0.5_μm_thick_by_direct_absorption_percent": 0.0}, "structure": {"cell": {"a": 6.672, "b": 8.681, "c": 4.696, "beta": 102.37}, "sites": [["Mn", "4b", 0, 0.1928, 0], ["As", "2a", 0.2756, 0, 0.5939], ["P", "2a", 0.7252, 0, 0.4122], ["O", "2a", 0.131, 0, 0.2576], ["O", "2a", 0.5264, 0, 0.5435], ["O", "2a", 0.8972, 0, 0.6876], ["O", "4b", 0.2263, 0.3546, 0.2288], ["O", "4b", 0.265, 0.162, 0.7825]], "relaxed_in": "r²SCAN+U (U = 1.7 eV on Mn)", "starting_structure": "a calculated one from the Open Quantum Materials Database"}, "ground_state": {"method": "r²SCAN+U", "program": "dft", "energy_above_hull_meV_per_atom": 5, "magnetic_order": "antiferromagnetic"}, "notes_on_the_results": {"notes": ["Every transition is moved up by 1.10 eV, which makes the least direct gap 4.32 eV, as in HSE06. The band gap in HSE06 is 4.26 eV, and without phonons nothing is absorbed between the two.", "The transition across r²SCAN+U's least direct gap is forbidden or nearly so: its Kane energy 2|p|²/m is under 0.01 eV. The first transition at that point whose mean Kane energy is 1 eV or more lies 1.61 eV higher.", "Direct absorption that is under 1 per μm, but can still matter in a thick piece, begins at the least direct gap of 4.32 eV.", "Some polarisation reaches 1 per μm at 4.78 eV, and at 5.07 eV all of them do, a spread of 0.29 eV. The first polarisation lies at 15° from a and the last nearly perpendicular to the ab plane, 82° apart.", "Up to 11 eV, the mean ε₂, smoothed by 0.1 eV, has a peak of 0.90 at 5.7 eV."]}, "run_times": {"this_property": ["HSE06 single point with band energies (22 atoms, 24 k-points, bands at 6 k-points, spin-polarised): 64 s on 16 vCPUs (AMD EPYC).", "r²SCAN+U single point with independent-particle optics (22 atoms, 144 k-points, 72-point k-mesh for the optics, 173 bands, k·p interpolation between the k-points, spin-polarised): 84 s on 16 vCPUs (AMD EPYC).", "r²SCAN+U single point with independent-particle optics (22 atoms, 144 k-points, 1 k-point for the optics, 54 empty bands, spin-polarised): 46 s on 16 vCPUs (AMD EPYC).", "Together these used 52 vCPU-minutes."]}}